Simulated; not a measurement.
{"material": "amorphous SiO₂/largely crystalline HfO₂ with an oxide layer of C, at 10.9×10¹⁴ cations/cm²", "family": "thinner and thicker dipole layers between amorphous silica and largely crystalline hafnia", "design": {"dopant": "C", "codopant": null, "share": 50, "cations": 12}, "added_cations_1e14_per_cm2": {"C": 10.88}, "method": "Learned potentials made this structure. NEP89 quenched the two films, and PET-MAD relaxed them, and then, with every mass set to 25 u, melted the middle of the stack at 5000 K, held it at 3200 K for 4.5 ps, cooled it to 1400 K in 9 ps and then to 100 K, and relaxed it. r²SCAN at 500 eV (PAW, Γ point, dipole correction) then relaxed it for up to 12 steps, towards 0.12 eV/Å. Atoms tagged 0 stayed where the potentials put them, and those tagged 2 moved as one body. The undoped stacks' and crystalline oxides' values were calculated beforehand in the DFT code, with the same PAW files. A threshold shift is the vacuum step of a blank, which is the same stack with a layer of HfO₂, less this stack's. In trials with C alone, at eight cations a cell, no chain of bonds joined the silica to the hafnia in 12 of 16 cells. The shift of such a cell is that of two separate faces with the oxide between them, and not of a bonded gate stack. About half of the carbon was free CO₂. The blank's layer has as many cations as this one. What HSE06 adds to the blank is taken from a blank with eight. No cell was tested for whether bonds still join the silica to the hafnia.", "check_against_measurements": "At this dose the method failed its check. With La, Al and Y, mean shifts from the blank were 0.37 V off, where predicting no shift gives 0.29, though the three came out in the measured order. From the stack with no layer, which wasn't the check's zero, they were 0.20 V off. The measured values were interpolated or scaled from other doses, and the other elements and quantities are unchecked at this one. No measured shift was compared for C.", "limits": "There is no silicon channel, gate metal or fixed charge, and the layer was put at the interface by hand. The potentials have no explicit long-range electrostatics. PET-MAD's energies favour large dipoles more than r²SCAN's do, so it probably exaggerates differences between layers. The slab's free faces can set its gap. The melt's height is fixed by an assumed volume for each oxide, which the added thickness mostly repeats.", "note": "This is one small glass. Its step scatters from glass to glass by 0.6 to 1.2 V, depending on the layer, so only the mean of many is a prediction. A state's shares are as the DFT code divides it among the atoms, and another division would give other shares.", "zero_of_the_shifts": "The blank only adds HfO₂ to HfO₂, which should shift nothing, yet its vacuum step lies 0.41 ± 0.05 V from that of the stack with no layer, for an unknown cause. So the zero of these shifts is unsure by about that much, and those from the blank were mostly more negative than the measured ones.", "r2SCAN": {"vacuum_step_hafnia_less_silica_eV": -0.223, "slab_gap_eV": 4.173, "highest_filled_state_shares": {"O": 0.95, "Si": 0.0, "Hf": 0.05, "C": 0.0}, "lowest_empty_state_shares": {"O": 0.47, "Si": 0.03, "Hf": 0.4, "C": 0.1}, "threshold_shift_V": -2.568, "largest_force_left_eV_per_angstrom": 1.263, "dopants": {"C": {"effective_coordination_number": 2.06, "oxygen_bond_angstrom": 1.177, "share_of_its_oxygens_on_Si": 0.0, "share_of_its_oxygens_on_Hf": 0.32}}, "Si_O_Si_bridges": 48, "oxygens_on_one_Si": 0, "O_O_bonds": 1}, "structure_from_the_learned_potentials": {"cell_angstrom": [10.5, 10.5, 32.0], "elements": "O O O O O O Si O O O O Si O Si O O O O O O Si Si O O O Si O O Si Si O O Si O O O Si Si O O O Si O Si O Si O O O O O Si Si Si O O Si Si O Si O Si O Si O O O Si O O O Si O Hf Hf O O Hf O Hf Hf O O Hf O O Hf O O O O O Hf Hf Hf O O O O O O Hf O Hf O O O Hf O Hf O Hf Hf Hf O O Hf O O O O O O Hf O O O O O O O O Hf O O O Hf Hf O O Hf Hf O O O O C O C C O C C O O C O O O O C O O O O O O O O O O C O C C C C O O O", "tags": "011100101001001010101011100101000010110010110100011001110010010011011101122211221122222221111111222122221222111221111121211112221121122121222111111111111111111111111111111111111111", "positions_angstrom": [[5.513, 0.102, 5.438], [9.753, 0.652, 9.786], [0.092, 6.401, 12.096], [6.299, 7.025, 10.146], [1.048, 9.253, 6.202], [4.401, 6.578, 8.327], [4.319, 3.536, 9.535], [0.268, 1.223, 5.397], [2.863, 8.704, 13.148], [9.171, 1.807, 7.383], [7.974, 6.078, 5.269], [4.506, 1.992, 12.093], [6.774, 4.021, 6.248], [9.333, 6.546, 8.011], [8.211, 0.192, 11.894], [2.059, 8.61, 8.516], [9.759, 8.767, 11.05], [5.366, 3.629, 8.329], [9.404, 6.604, 9.638], [2.837, 3.448, 8.889], [5.154, 7.668, 9.227], [8.251, 4.642, 6.048], [4.424, 4.829, 10.52], [8.072, 6.888, 11.983], [4.584, 3.514, 12.758], [6.03, 10.327, 8.452], [4.247, 4.987, 6.284], [6.411, 0.07, 9.997], [10.263, 1.562, 8.536], [2.553, 8.677, 10.034], [8.074, 7.434, 7.456], [4.642, 2.486, 6.03], [9.298, 1.867, 5.763], [9.106, 3.44, 5.326], [0.382, 0.418, 12.191], [2.879, 0.58, 5.937], [6.645, 10.368, 11.6], [1.581, 6.045, 11.524], [4.71, 0.629, 7.912], [7.489, 8.835, 5.342], [3.147, 1.186, 12.572], [4.408, 0.924, 6.322], [1.926, 7.406, 10.762], [1.857, 0.842, 11.612], [7.22, 0.104, 7.399], [4.353, 5.039, 12.128], [5.75, 8.758, 8.215], [9.016, 5.047, 7.437], [2.831, 7.26, 6.381], [1.652, 2.254, 10.885], [2.22, 10.131, 10.614], [1.318, 0.357, 6.318], [1.547, 7.996, 7.108], [1.495, 3.422, 9.799], [2.841, 5.603, 12.497], [1.333, 4.846, 10.49], [7.268, 7.373, 6.023], [4.265, 6.544, 6.705], [6.287, 8.834, 12.083], [5.257, 3.793, 6.716], [1.049, 0.831, 7.855], [6.512, 7.237, 11.738], [5.643, 7.14, 6.062], [7.098, 10.354, 5.787], [4.549, 2.239, 10.486], [4.146, 8.478, 10.19], [0.276, 7.023, 7.391], [9.658, 10.378, 11.226], [5.476, 6.192, 12.503], [0.175, 3.063, 8.974], [8.124, 0.929, 5.125], [9.463, 7.166, 11.176], [3.883, 0.058, 17.116], [0.431, 1.84, 26.444], [0.432, 7.095, 26.442], [5.684, 2.994, 26.866], [4.527, 8.551, 14.753], [7.276, 0.493, 19.425], [9.185, 8.245, 26.867], [9.182, 9.68, 25.338], [0.377, 0.788, 22.769], [9.202, 9.958, 23.186], [2.177, 8.243, 26.868], [7.431, 7.097, 26.447], [7.431, 0.591, 24.858], [3.931, 0.591, 24.856], [2.182, 4.43, 25.346], [5.682, 8.245, 26.875], [9.182, 5.803, 26.816], [4.103, 7.622, 21.619], [5.679, 1.902, 22.81], [4.435, 4.522, 15.498], [4.098, 0.422, 19.466], [2.36, 8.888, 21.335], [7.394, 0.877, 22.788], [0.473, 9.765, 21.367], [7.435, 3.317, 25.051], [3.932, 5.842, 24.86], [0.435, 5.834, 24.863], [8.247, 9.086, 14.994], [0.433, 3.308, 25.053], [3.931, 7.093, 26.447], [5.679, 0.553, 26.812], [2.181, 9.678, 25.337], [3.077, 2.742, 16.098], [0.432, 8.558, 25.044], [2.184, 5.801, 26.817], [5.683, 4.434, 25.341], [5.766, 9.572, 19.613], [3.897, 1.063, 22.794], [8.909, 9.676, 19.242], [5.681, 9.682, 25.343], [9.185, 4.432, 25.344], [5.721, 8.748, 21.497], [4.1, 10.126, 21.374], [9.402, 7.224, 22.375], [2.012, 3.342, 21.454], [5.796, 9.782, 23.222], [2.18, 2.99, 26.874], [2.146, 10.104, 19.488], [3.932, 3.316, 25.056], [0.286, 2.119, 21.179], [2.067, 4.657, 23.216], [3.579, 5.913, 22.531], [7.388, 4.786, 21.542], [9.181, 0.55, 26.811], [3.933, 8.565, 25.058], [0.431, 0.584, 24.859], [7.236, 9.919, 16.908], [9.884, 7.756, 19.58], [7.431, 5.844, 24.863], [9.338, 4.494, 23.255], [9.266, 8.809, 21.323], [9.182, 2.993, 26.871], [5.68, 5.803, 26.815], [1.798, 7.135, 22.215], [7.432, 1.847, 26.44], [0.24, 5.888, 22.756], [7.431, 8.565, 25.056], [2.18, 0.548, 26.809], [3.931, 1.843, 26.442], [9.145, 3.381, 21.593], [2.259, 9.974, 23.138], [7.882, 3.964, 15.876], [5.185, 0.897, 15.393], [1.449, 5.169, 15.892], [7.553, 4.514, 18.974], [9.194, 5.84, 16.24], [7.784, 9.477, 15.973], [4.543, 0.49, 16.252], [8.75, 1.611, 17.91], [8.535, 4.913, 16.036], [3.747, 3.639, 15.794], [3.358, 1.904, 20.728], [0.508, 2.111, 17.823], [9.568, 8.614, 18.647], [9.103, 1.97, 23.06], [6.514, 4.891, 18.67], [5.637, 5.397, 22.782], [2.139, 2.059, 23.034], [0.149, 3.062, 13.894], [4.254, 6.823, 17.316], [1.608, 7.448, 15.498], [9.765, 8.564, 17.462], [5.739, 0.968, 12.402], [7.498, 9.882, 21.311], [10.391, 2.424, 14.784], [3.092, 8.967, 19.314], [3.39, 4.737, 21.036], [8.619, 4.11, 19.235], [6.733, 6.916, 21.555], [1.516, 6.315, 15.708], [5.688, 1.462, 18.791], [6.619, 5.678, 21.965], [9.894, 1.848, 17.866], [3.694, 8.623, 13.949], [5.33, 6.873, 16.895], [6.413, 6.923, 16.478], [7.813, 1.844, 20.822], [0.313, 4.613, 21.159]]}, "structure_after_r2SCAN": {"cell_angstrom": [10.5, 10.5, 32.0], "elements": "O O O O O O Si O O O O Si O Si O O O O O O Si Si O O O Si O O Si Si O O Si O O O Si Si O O O Si O Si O Si O O O O O Si Si Si O O Si Si O Si O Si O Si O O O Si O O O Si O Hf Hf O O Hf O Hf Hf O O Hf O O Hf O O O O O Hf Hf Hf O O O O O O Hf O Hf O O O Hf O Hf O Hf Hf Hf O O Hf O O O O O O Hf O O O O O O O O Hf O O O Hf Hf O O Hf Hf O O O O C O C C O C C O O C O O O O C O O O O O O O O O O C O C C C C O O O", "tags": "011100101001001010101011100101000010110010110100011001110010010011011101122211221122222221111111222122221222111221111121211112221121122121222111111111111111111111111111111111111111", "positions_angstrom": [[5.513, 0.102, 5.438], [9.751, 0.653, 9.781], [0.067, 6.383, 12.053], [6.28, 7.05, 10.146], [1.048, 9.253, 6.202], [4.401, 6.578, 8.327], [4.319, 3.546, 9.538], [0.268, 1.223, 5.397], [3.171, 8.696, 13.331], [9.171, 1.807, 7.383], [7.974, 6.078, 5.269], [4.503, 2.032, 12.114], [6.774, 4.021, 6.248], [9.333, 6.546, 8.011], [8.204, 0.229, 11.889], [2.059, 8.61, 8.516], [9.737, 8.786, 11.07], [5.366, 3.629, 8.329], [9.383, 6.631, 9.633], [2.837, 3.448, 8.889], [5.137, 7.682, 9.224], [8.251, 4.642, 6.048], [4.436, 4.842, 10.514], [8.047, 6.906, 11.974], [4.574, 3.557, 12.773], [6.03, 10.327, 8.452], [4.247, 4.987, 6.284], [6.403, 0.086, 9.997], [10.263, 1.562, 8.536], [2.545, 8.748, 10.036], [8.074, 7.434, 7.456], [4.642, 2.486, 6.03], [9.298, 1.867, 5.763], [9.106, 3.44, 5.326], [0.385, 0.45, 12.171], [2.879, 0.58, 5.937], [6.638, 10.402, 11.602], [1.569, 6.103, 11.479], [4.71, 0.629, 7.912], [7.489, 8.835, 5.342], [3.136, 1.23, 12.581], [4.408, 0.924, 6.322], [1.896, 7.543, 10.855], [1.852, 0.919, 11.606], [7.22, 0.104, 7.399], [4.338, 5.07, 12.119], [5.75, 8.758, 8.215], [9.016, 5.047, 7.437], [2.831, 7.26, 6.381], [1.635, 2.374, 10.954], [2.243, 10.23, 10.578], [1.318, 0.357, 6.318], [1.547, 7.996, 7.108], [1.492, 3.477, 9.793], [2.813, 5.612, 12.434], [1.354, 4.969, 10.353], [7.268, 7.373, 6.023], [4.265, 6.544, 6.705], [6.279, 8.868, 12.084], [5.257, 3.793, 6.716], [1.049, 0.831, 7.855], [6.489, 7.271, 11.735], [5.643, 7.14, 6.062], [7.098, 10.354, 5.787], [4.544, 2.261, 10.504], [4.132, 8.504, 10.178], [0.276, 7.023, 7.391], [9.651, 10.399, 11.23], [5.454, 6.231, 12.494], [0.181, 3.062, 8.978], [8.124, 0.929, 5.125], [9.439, 7.184, 11.174], [3.502, 0.669, 17.065], [0.342, 1.637, 26.328], [0.343, 6.892, 26.326], [5.596, 2.79, 26.749], [4.748, 9.049, 14.988], [7.179, 0.374, 19.316], [9.097, 8.041, 26.751], [9.094, 9.477, 25.222], [0.283, 0.632, 22.66], [9.095, 9.772, 23.061], [2.088, 8.039, 26.752], [7.342, 6.893, 26.331], [7.342, 0.388, 24.741], [3.842, 0.387, 24.739], [2.093, 4.226, 25.229], [5.593, 8.041, 26.758], [9.093, 5.599, 26.699], [4.001, 7.474, 21.433], [5.579, 1.727, 22.724], [4.055, 5.471, 15.216], [3.979, 0.333, 19.366], [2.256, 8.733, 21.196], [7.296, 0.714, 22.692], [0.366, 9.612, 21.272], [7.346, 3.114, 24.934], [3.843, 5.639, 24.744], [0.346, 5.63, 24.746], [8.088, 9.376, 14.966], [0.344, 3.104, 24.937], [3.842, 6.89, 26.33], [5.59, 0.35, 26.696], [2.092, 9.475, 25.221], [2.926, 3.645, 16.093], [0.343, 8.354, 24.928], [2.096, 5.597, 26.7], [5.594, 4.23, 25.225], [5.656, 9.468, 19.472], [3.796, 0.882, 22.702], [8.753, 9.46, 19.148], [5.592, 9.478, 25.227], [9.097, 4.228, 25.228], [5.609, 8.616, 21.346], [3.996, 9.984, 21.247], [9.325, 7.043, 22.213], [1.924, 3.201, 21.357], [5.693, 9.592, 23.1], [2.091, 2.786, 26.757], [2.018, 10.013, 19.395], [3.843, 3.113, 24.94], [0.202, 1.965, 21.063], [1.997, 4.484, 23.095], [3.497, 5.776, 22.392], [7.339, 4.683, 21.334], [9.092, 0.347, 26.695], [3.844, 8.361, 24.942], [0.342, 0.38, 24.743], [7.16, 10.187, 16.926], [9.999, 7.698, 19.449], [7.342, 5.64, 24.747], [9.242, 4.33, 23.131], [9.155, 8.655, 21.225], [9.093, 2.789, 26.754], [5.591, 5.599, 26.699], [1.724, 6.98, 22.13], [7.343, 1.644, 26.324], [0.164, 5.724, 22.646], [7.342, 8.361, 24.94], [2.092, 0.345, 26.693], [3.842, 1.64, 26.325], [9.058, 3.228, 21.485], [2.183, 9.788, 23.007], [7.476, 4.686, 15.168], [5.046, 1.618, 15.613], [1.376, 6.346, 16.673], [7.636, 4.409, 18.772], [8.987, 6.447, 14.978], [7.664, 9.751, 15.966], [4.309, 1.158, 16.365], [8.959, 1.467, 17.98], [8.23, 5.572, 15.073], [3.487, 4.562, 15.662], [3.282, 1.779, 20.646], [0.741, 1.858, 17.922], [9.55, 8.52, 18.547], [9.017, 1.793, 22.942], [6.623, 4.819, 18.411], [5.58, 5.321, 22.555], [2.037, 1.884, 22.933], [0.219, 3.369, 14.102], [4.46, 6.882, 17.799], [1.954, 8.527, 16.126], [9.742, 8.524, 17.348], [5.735, 1.0, 12.412], [7.385, 9.76, 21.191], [10.306, 2.835, 14.992], [2.981, 8.911, 19.14], [3.275, 4.617, 20.899], [8.683, 3.986, 19.079], [6.684, 6.816, 21.313], [1.635, 7.448, 16.422], [5.601, 1.361, 18.694], [6.561, 5.581, 21.741], [10.114, 1.646, 17.965], [3.956, 8.87, 14.161], [5.49, 7.105, 17.317], [6.526, 7.313, 16.83], [7.722, 1.722, 20.707], [0.229, 4.467, 21.045]]}, "run_times": ["melt and quench of 2 cells with the learned potential PET-MAD, 64 runs (180 atoms): 2,877 to 6,051 s each on 4 vCPUs (AMD EPYC, Intel Xeon).", "r²SCAN relaxation, 117 runs (180 atoms): 285 to 1,718 s each on 16 vCPUs (AMD EPYC, Intel Xeon).", "HSE06 single point, 3 runs (180 atoms): 545 to 676 s each on 16 vCPUs (AMD EPYC).", "r²SCAN relaxation, 4 runs (180 atoms): 902 to 1,943 s each on 16 vCPUs (AMD EPYC, Intel Xeon)."]}